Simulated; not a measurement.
{"formula": "AgSnO(PO4)", "space_group": "C2/c", "property": "point defect", "of": {"defect": "interstitial H"}, "method": {"name": "DD-RSH-CAM supercell at one k-point, with the atoms held where r²SCAN left them after a search in PBEsol, and corrected for its size", "program": "VASP 6.6.1, with our DFT code for the band gap and the permittivities, and pydefect 0.10.1 for the correction"}, "notes": ["Charges from +1 to −1 were calculated, in a supercell of 80 atoms whose images lie 10.3 Å apart. There, at one mean-value k-point, away from Γ, VASP relaxed twelve defect structures with PBEsol, and then, with r²SCAN, the best at each charge that the defect held. A relaxation stops, often at its first step in the second functional, once it is predicted to gain under 4 meV more in the first or 8 meV in the second, and that gain is counted. One that runs out of steps may have up to 50 meV left. The size correction (after Kumagai and Oba) uses a static permittivity of 8.1 to 11.5 by axis.", "VASP then ran DD-RSH-CAM on four of the defect's structures and on the perfect cell, with the atoms held. Those are the states that were stable in r²SCAN or might become so, and the hybrid hasn't tested any other charge. The valence-band top is the perfect cell's highest level, moved by r²SCAN's step from its k-point to the true top, and the gap of 5.1 eV is DD-RSH-CAM's by our DFT code. These values leave out spin–orbit coupling, which narrows the ground state's gap by 0.06 eV. DD-RSH-CAM's share of exact exchange falls from 100% at short range to 29% at long range, which is the inverse of the crystal's electronic permittivity, and is half way between at 0.3 Å.", "Only its likeliest places were calculated, so a lower one may have been missed. Only the nearest neighbours are listed, so longer bonds may be left out.", "In our tests on nine oxides of Zn, Cd or main-group metals, DD-RSH-CAM's gap was always wider than the measured one, by 0.7 eV on average. So this gap may be too wide, and levels may lie nearer one edge or both than is given.", "The remaining notes are on the crystal's structure and ground state.", "r²SCAN puts Cu's and Ag's filled d levels too high, so such a compound's gap is typically 0.8 to 1.5 eV too narrow, and can close."], "caution": "Some of these results are doubtful; see the notes after them.", "structure": {"cell": {"a": 6.944, "b": 8.795, "c": 7.253, "beta": 116.1}, "sites": [["Ag", "4e", 0, 0.3363, 0.25], ["Sn", "4a", 0, 0, 0], ["P", "4e", 0, 0.6818, 0.25], ["O", "4e", 0, 0.0827, 0.25], ["O", "8f", 0.0905, 0.2173, 0.6317], ["O", "8f", 0.1779, 0.4233, 0.9006]], "relaxed_in": "r²SCAN", "starting_structure": "a calculated one from the Alexandria database"}, "values": {"host_band_gap_eV": 5.1, "stable_charges": [1, -1], "further_charges_may_be_stable": true, "transition_levels": [{"charges": "+1/-1", "above_valence_band_eV": 4.56, "below_conduction_band_eV": 0.54}]}, "ground_state": {"method": "r²SCAN", "program": "our DFT code", "energy_above_hull_meV_per_atom": 30, "magnetic_order": "none"}, "notes_on_the_results": {"notes": ["As the Fermi level rises through the gap, the defect's charge goes from +1 to −1. (+1/−1) lies 4.56 eV above the valence-band top and 0.54 eV below the conduction-band bottom. It takes more than one electron at once (negative U), and there the charge 0 lies 0.16 eV higher.", "Counting from the valence-band top, the study from r²SCAN's energies, in HSE06's gap of 3.2 eV, has (+1/0) at 2.75 eV. That puts (+1/0) 0.44 eV below HSE06's conduction-band bottom. That study's energy at a charge of 0 isn't plain r²SCAN's, whose self-interaction tends to spread a carrier. The trapped electron's energy is taken from its orbital, as calculated in the same structure without that carrier. Not all of that study's levels are settled.", "At a charge of +1, it has 1 O at 1.01 Å. At a charge of −1, it has 1 Ag at 1.74 Å and 1 Sn at 1.79 Å, and one O atom has moved 0.7 Å away from it.", "With self-interaction taken out, the study in r²SCAN traps an electron 0.44 eV from the conduction-band bottom, at a charge of 0. Methods can differ by half an eV or more on such a carrier, even on one structure.", "No starting structure put a second electron into the first one's distortion, so a state with two may lie lower than any here, which would deepen its level or add one."], "on_the_method": {"known_error": "This sort of defect wasn't checked systematically, but donors' levels deeper than 0.1 eV were 0.4 eV from measured ones on average, and anion vacancies' 0.2 eV."}}, "run_times": {"this_property": ["Our DFT code, r²SCAN DFPT permittivity and Born charges with their ground state (16 atoms, 84 k-points, further k-points of its own for the field's response): 51 s on 16 vCPUs (AMD EPYC).", "Our DFT code, RPA@r²SCAN dielectric matrix at one q-point with its ground state (16 atoms, 3 k-points, 830 empty bands, 150 eV screening cutoff): 16 s on 16 vCPUs (Intel Xeon).", "Our DFT code, DD-RSH-CAM single point (16 atoms, 48 k-points): 81 s on 16 vCPUs (Intel Xeon).", "Our DFT code, DD-RSH-CAM's screened stand-in single point with band energies (16 atoms, 48 k-points, bands at 2 k-points): 1.7 min on 16 vCPUs (Intel Xeon).", "Our DFT code, r²SCAN single point (16 atoms, 48 k-points): 16 s on 4 vCPUs (Intel Xeon).", "Our DFT code, HSE06 single point with band energies (16 atoms, 48 k-points, bands at 2 k-points): 29 s on 16 vCPUs (AMD EPYC).", "Our DFT code, r²SCAN single point with band energies (16 atoms, 100 k-points, bands at 4 k-points): 20 s on 4 vCPUs (Intel Xeon).", "Our DFT code, r²SCAN DFPT Γ-point phonons, permittivity and Born charges with their ground state (16 atoms, 84 k-points, further k-points of its own for the field's response): 1.9 min on 16 vCPUs (Intel Xeon).", "pydefect, finite-size charge corrections, 17 runs: 2 to 3 s each on 4 vCPUs, summing to 37 s.", "Its runs, timed or not, include those on the perfect crystal, and the semilocal search for the defect's structures."]}}